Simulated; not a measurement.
{"formula": "C19H18N2O", "space_group": "Cc", "property": "spin–orbit splittings at the band edges", "method": {"name": "r²SCAN with spin–orbit coupling", "program": "dft", "known_error": "In our tests on 11 semiconductors with no atom heavier than tellurium, r²SCAN's split-off energies were typically 5% under the measured ones (in Carrier and Wei, arXiv:cond-mat/0403409), while its gaps are usually too narrow, and its spin splittings have had only one test against measurement (Sakano et al., arXiv:1205.3005)."}, "notes": ["The bands, and so the gap, were made self-consistent with spin–orbit coupling, with no atom moved.", "Coordinates of k are in the reciprocal axes of the conventional cell."], "caution": "The crystal's structure or ground state is in some doubt; see the notes after the results.", "values": {"r²SCAN_gap_without_the_coupling_eV": 1.99, "r²SCAN_gap_with_the_coupling_eV": 1.99, "valence_top_at": "zone-boundary point k = (1, 0, 0)", "conduction_bottom_at": "Γ", "valence_spin_splitting_meV": 0, "valence_spin_splitting_coefficient_α_eV_Å": "under 0.05", "conduction_spin_splitting_meV": 0, "conduction_spin_splitting_coefficient_α_eV_Å": "under 0.05"}, "structure": {"cell": {"a": 27.58, "b": 6.768, "c": 7.811, "beta": 102.57}, "sites": [["C", "4a", 0, 0.0332, 0], ["C", "4a", 0.008, 0.3037, 0.6204], ["C", "4a", 0.0292, 0.1397, 0.5493], ["C", "4a", 0.0392, 0.4662, 0.6778], ["C", "4a", 0.0788, 0.1467, 0.5306], ["C", "4a", 0.088, 0.4683, 0.6608], ["C", "4a", 0.1082, 0.3092, 0.5852], ["C", "4a", 0.1859, 0.157, 0.2249], ["C", "4a", 0.1863, 0.2569, 0.0697], ["C", "4a", 0.2277, 0.1522, 0.3614], ["C", "4a", 0.2299, 0.3513, 0.0521], ["C", "4a", 0.2716, 0.2468, 0.3444], ["C", "4a", 0.272, 0.3464, 0.1868], ["C", "4a", 0.3117, 0.1606, 0.6455], ["C", "4a", 0.3627, 0.1327, 0.7635], ["C", "4a", 0.4284, 0.3878, 0.0902], ["C", "4a", 0.4335, 0.0427, 0.1919], ["C", "4a", 0.4524, 0.4527, 0.5194], ["C", "4a", 0.4565, 0.2078, 0.1355], ["H", "4a", 0.0172, 0.1561, 0.9464], ["H", "4a", 0.026, 0.4083, 0.2409], ["H", "4a", 0.0934, 0.0198, 0.4729], ["H", "4a", 0.1111, 0.4055, 0.2086], ["H", "4a", 0.1465, 0.3144, 0.5715], ["H", "4a", 0.1526, 0.0812, 0.242], ["H", "4a", 0.1536, 0.2618, -0.0364], ["H", "4a", 0.2254, 0.0752, 0.4807], ["H", "4a", 0.2311, 0.4287, -0.0685], ["H", "4a", 0.2895, 0.255, 0.7139], ["H", "4a", 0.2932, 0.0171, 0.6279], ["H", "4a", 0.3061, 0.4168, 0.1705], ["H", "4a", 0.3373, 0.3587, 0.4828], ["H", "4a", 0.3578, 0.1123, 0.897], ["H", "4a", 0.3696, 0.1739, 0.1908], ["H", "4a", 0.3861, 0.2623, 0.7606], ["H", "4a", 0.4303, 0.6784, 0.9786], ["H", "4a", 0.4534, 0.0964, 0.718], ["O", "4a", 0.3839, 0.4073, 0.1081], ["N", "4a", 0.3146, 0.2386, 0.4753], ["N", "4a", 0.3876, 0.0401, 0.2138]], "relaxed_in": "r²SCAN+rVV10", "starting_structure": "a measured one from the Crystallography Open Database"}, "ground_state": {"method": "r²SCAN+rVV10", "program": "dft", "energy_above_hull_meV_per_atom": 162, "magnetic_order": "none"}, "notes_on_the_results": {"notes": ["Without the coupling, neither edge is a threefold level that lies clear of the other bands, so no split-off energy is given.", "Spins at the valence edge: the band's two branches lie within 1 meV of each other. Near the zone-boundary point k = (1, 0, 0) they have no splitting that is linear in k, or one with a coefficient under 0.05 eV Å.", "Spins at the conduction edge: the band's two branches lie within 1 meV of each other. Near Γ they have no splitting that is linear in k, or one with a coefficient under 0.05 eV Å.", "The remaining notes are on the crystal's structure and ground state.", "The crystal's relaxation moved far from the starting structure.", "Its volume ends 9% smaller and its cell's c ends 9% shorter than in the measured structure from which it began. The calculation leaves out thermal and zero-point expansion.", "In our tests on crystals of molecules, so narrow a gap in r²SCAN+rVV10 was typically 25 to 40% narrower than HSE06's, which may itself be too narrow."]}, "run_times": {"this_property": ["r²SCAN single point, 2 runs (80 atoms): 17 s (15 k-points) and 62 s (64 k-points) on 16 vCPUs (Intel Xeon).", "r²SCAN single point with band energies, 2 runs (80 atoms, 15 k-points): 31 s (bands at 10 k-points) and 39 s (bands at 26 k-points) on 16 vCPUs (Intel Xeon).", "r²SCAN+SOC single point with band energies (80 atoms, 15 k-points, with a search for the band edges over many further k-points): 3.6 min on 16 vCPUs (Intel Xeon).", "Together these used 98 vCPU-minutes."]}}